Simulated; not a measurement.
{"formula": "CoB", "space_group": "Pnma", "property": "pair of antisites", "of": {"defect": "B and Co on each other's sites", "charge": 0}, "method": {"name": "r²SCAN supercell, relaxed in a fixed cell", "program": "dft", "known_error": "It wasn't checked against measurement; in seven tests a larger cell changed it by up to 0.34 eV, and may change it by more where the two atoms aren't neighbours or leave their sites."}, "notes": ["Those differ slightly, which adds to the error of any difference between the runs, and can by itself fail a check.", "Two nearby atoms of unlike elements, from among B and Co, were exchanged in a supercell of 96 atoms that repeats every 9.3 Å, and all atoms were relaxed in the fixed cell."], "caution": "The crystal's structure or ground state is in some doubt; see the notes after the results.", "values": {"energy_to_exchange_two_nearby_atoms_eV": 5.18}, "structure": {"cell": {"a": 5.114, "b": 3.044, "c": 3.881}, "sites": [["Co", "4c", 0.1771, 0.25, 0.1275], ["B", "4c", 0.0323, 0.25, 0.6251]], "relaxed_in": "r²SCAN", "starting_structure": "a measured one from the Crystallography Open Database"}, "ground_state": {"method": "r²SCAN", "program": "dft", "energy_above_hull_meV_per_atom": 0, "magnetic_order": "none"}, "notes_on_the_results": {"notes": ["The cheapest pair that stays exchanged is B–Co (2.13 Å), whose exchange takes 5.18 eV.", "The mean distance to the atoms that were nearest to each site goes from 1.84 to 2.00 Å with Co on B's site (2 B, which end at 1.90 to 2.09 Å) and from 2.09 to 2.22 Å with B on Co's site (1 Co and 6 B, which end at 1.67 to 2.81 Å). The distances that shorten by 0.4 Å or more, to under 3.6 Å, are 2 B–Co from 2.58 to 2.10 Å, 1 B–B from 2.09 to 1.67 Å, 1 B–Co from 2.73 to 2.24 Å, 1 B–Co from 3.32 to 2.91 Å, 1 B–Co from 3.88 to 3.24 Å, 2 B–Co from 3.89 to 3.40 Å and 2 more, which may include new bonds. One B atom moves by 0.8 Å.", "The exchanged atoms' moments: Co +0.7 μB, against +0.0 on its own site. Each is counted in a sphere whose size follows the atom's shortest bond, so part of a change can come from that. It has a net moment of 1.28 μB.", "A learned potential (PET-OMat) finds that B–Co (2.13 Å) goes back, so DFT started that pair from the undistorted crystal. Also relaxed: B–Co (3.42 Å) from a pushed guess, 0.61 eV higher; B–Co (3.44 Å), 1.08 eV higher; B–Co (3.93 Å) from a pushed guess, 1.33 eV higher; B–Co (3.93 Å) from its first guess, 1.39 eV higher; B–Co (3.46 Å), 1.39 eV higher; B–Co (3.69 Å), 1.46 eV higher; B–Co (3.42 Å) from its first guess, 1.47 eV higher; B–Co (3.68 Å), 1.47 eV higher. Part of that comparison is only on the relaxation's coarser k-points. B–Co (2.09 Å) and B–Co (2.06 Å) don't count, since on relaxing one of the two atoms goes back to its own site.", "The remaining notes are on the crystal's structure and ground state.", "The ground state's bands, in r²SCAN, touch or overlap only slightly, and that functional can close a real gap."]}, "run_times": {"this_property": ["The learned potential PET-OMat, relaxations of a supercell with an antisite pair, 2 runs (96 atoms): 37 s (3 defect positions) and 50 s (6 defect positions) on 16 vCPUs (Intel Xeon).", "r²SCAN relaxation in a fixed cell, 24 runs (96 atoms, 3×3×3 k-mesh): from 1.8 min (4 steps) to 10 min (spin-polarised, 6 steps) on 16 vCPUs (AMD EPYC), summing to 2.0 h.", "r²SCAN single point, 16 runs (96 atoms, 3×3×3 k-mesh, spin-polarised): 3.3 to 6.5 min each on 16 vCPUs (AMD EPYC), summing to 77 min.", "r²SCAN single point, 2 runs (8 atoms): 7 s (324 k-points) and 17 s (2,304 k-points) on 4 vCPUs (AMD EPYC).", "r²SCAN single point, 2 runs (96 atoms, 192 k-points, spin-polarised): 7.7 to 13 min each on 32 vCPUs (AMD EPYC).", "r²SCAN single point, 7 runs (96 atoms, 3×3×3 k-mesh, spin-polarised): 25 to 45 min each on 16 vCPUs (AMD EPYC), summing to 3.7 h.", "r²SCAN single point (96 atoms, 3×3×3 k-mesh, spin-polarised): 64 min on 32 vCPUs (Intel Xeon).", "r²SCAN single point, with its SCF unconverged (96 atoms, 3×3×3 k-mesh, spin-polarised): 59 min on 16 vCPUs (AMD EPYC).", "Together these used 175 vCPU-hours.", "Its runs, timed or not, include those on the perfect crystal."]}}